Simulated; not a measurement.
{"series": "Adatoms on one layer of pseudomorphic Ru on Mo(110)", "what_changes": "the adatom", "about": "These values are gathered from the members' own records, and the series may have further members that aren't given here. A pair of members is compared in the methods that have both. The methods disagree on it if two put it in opposite orders, each by more than any stated margin, and it's otherwise too close to tell if one is within that margin. Signs are counted likewise. A percentage is null where the mean size is within the margin. Agreement between methods doesn't show that they're right.", "quantities": [{"quantity": "barrier for hopping, in the easiest direction, in eV", "methods_and_checks": ["Plane-wave PAW in the DFT code. Sites and paths were searched on a learned potential that was corrected to each member's first method, and were converged in every semilocal one, while any hybrid's values are single points. A barrier for hopping is the highest saddle on the lowest route that was found from the adatom's lowest site to a copy of it, less that site's energy. On flat faces, mostly of metals, r²SCAN+rVV10's barriers have a median error of 26% against 87 measurements, which misses our mark of 20%. No strained, capped, alloyed or partly covered metal was among them."], "members": [{"member": "Co", "note": "Its own record lists a doubt.", "r²SCAN+rVV10": 0.529, "PBEsol": 0.441}, {"member": "Cu", "note": "Its own record lists a doubt.", "r²SCAN+rVV10": 0.614, "PBEsol": 0.591}, {"member": "W", "note": "Its own record lists a doubt.", "r²SCAN+rVV10": 0.695, "PBEsol": 0.709, "RPBE": 0.687}], "agreement": {"margin": 0.02, "all methods": {"on_each_member's_sign": {"agree": 3, "disagree": 0}, "on_each_pair's_order": {"agree": 3, "disagree": 0}}, "PBEsol against r²SCAN+rVV10": {"on_each_member's_sign": {"agree": 3, "disagree": 0}, "on_each_pair's_order": {"agree": 3, "disagree": 0}, "mean_difference": -0.0323, "mean_absolute_difference_as_percent_of_the_mean_size": 6.8, "mean_absolute_difference_in_changes_between_members_as_percent_of_their_mean_size": 61.4}}}, {"quantity": "barrier for exchange with a surface atom, in eV", "methods_and_checks": ["Plane-wave PAW in the DFT code. Sites and paths were searched on a learned potential that was corrected to each member's first method, and were converged in every semilocal one, while any hybrid's values are single points. In an exchange the adatom takes a surface atom's place, and that atom becomes the adatom. On flat faces, mostly of metals, r²SCAN+rVV10's barriers have a median error of 26% against 87 measurements, which misses our mark of 20%. No strained, capped, alloyed or partly covered metal was among them."], "members": [{"member": "Co", "note": "Its own record lists a doubt.", "r²SCAN+rVV10": 0.752, "PBEsol": 0.551}, {"member": "Cu", "note": "Its own record lists a doubt.", "RPBE": 0.953}, {"member": "Mo", "note": "Its own record lists a doubt.", "r²SCAN+rVV10": 0.612, "PBEsol": 0.665, "RPBE": 0.62}, {"member": "W", "note": "Its own record lists a doubt.", "r²SCAN+rVV10": 0.387, "PBEsol": 0.5, "RPBE": 0.43}], "agreement": {"margin": 0.02, "all methods": {"on_each_member's_sign": {"agree": 3, "disagree": 0}, "on_each_pair's_order": {"agree": 2, "disagree": 1}}, "PBEsol against r²SCAN+rVV10": {"on_each_member's_sign": {"agree": 3, "disagree": 0}, "on_each_pair's_order": {"agree": 2, "disagree": 1}, "mean_difference": -0.0117, "mean_absolute_difference_as_percent_of_the_mean_size": 21.0, "mean_absolute_difference_in_changes_between_members_as_percent_of_their_mean_size": 86.0}, "RPBE against r²SCAN+rVV10": {"on_each_member's_sign": {"agree": 2, "disagree": 0}, "on_each_pair's_order": {"agree": 1, "disagree": 0}, "mean_difference": 0.0255, "mean_absolute_difference_as_percent_of_the_mean_size": 5.1, "mean_absolute_difference_in_changes_between_members_as_percent_of_their_mean_size": 15.6}}}, {"quantity": "adsorption energy, in eV", "methods_and_checks": ["Plane-wave PAW in the DFT code. Sites and paths were searched on a learned potential that was corrected to each member's first method, and were converged in every semilocal one, while any hybrid's values are single points. An adsorption energy is from the clean slab and the free atom, and is negative where the atom binds. Against 26 measured adsorption energies of metal atoms, nearly all on metals, r²SCAN+rVV10's median error is 26% (0.53 eV; always guessing the measured median gives 15%), and it binds too strongly in 21. That misses our mark of 10%."], "members": [{"member": "Co", "note": "Its own record lists a doubt.", "r²SCAN+rVV10": -4.163, "PBEsol": -4.924}, {"member": "Cu", "note": "Its own record lists a doubt.", "r²SCAN+rVV10": -3.658, "PBEsol": -3.65, "RPBE": -2.724}, {"member": "Mo", "note": "Its own record lists a doubt.", "r²SCAN+rVV10": -5.11, "PBEsol": -6.247, "RPBE": -4.785}, {"member": "Ru", "note": "Its own record lists a doubt.", "r²SCAN+rVV10": -5.509, "PBEsol": -6.514, "RPBE": -4.923}, {"member": "W", "note": "Its own record lists a doubt.", "r²SCAN+rVV10": -6.965, "PBEsol": -7.881, "RPBE": -6.371}], "agreement": {"margin": 0.02, "all methods": {"on_each_member's_sign": {"agree": 5, "disagree": 0}, "on_each_pair's_order": {"agree": 10, "disagree": 0}}, "PBEsol against r²SCAN+rVV10": {"on_each_member's_sign": {"agree": 5, "disagree": 0}, "on_each_pair's_order": {"agree": 10, "disagree": 0}, "mean_difference": -0.762, "mean_absolute_difference_as_percent_of_the_mean_size": 15.1, "mean_absolute_difference_in_changes_between_members_as_percent_of_their_mean_size": 31.8}, "RPBE against r²SCAN+rVV10": {"on_each_member's_sign": {"agree": 4, "disagree": 0}, "on_each_pair's_order": {"agree": 6, "disagree": 0}, "mean_difference": 0.61, "mean_absolute_difference_as_percent_of_the_mean_size": 11.5, "mean_absolute_difference_in_changes_between_members_as_percent_of_their_mean_size": 17.8}}}]}